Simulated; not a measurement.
{"material": "IrO₂ on 4H-SiC(000-1)", "family": "contacts to silicon carbide", "design": {"semiconductor": "4H-SiC", "face": "(000-1)", "contact": "IrO2"}, "name": "IrO₂ on 4H-SiC(000-1)", "semiconductor": "4H-SiC", "semiconductor_face": "(000-1)", "contact": "IrO2", "contact_structure": "rutile type", "contact_space_group": "P4_2/mnm", "spin": "none, so any magnetic order is left out", "terminating_element": null, "segregated_element": null, "method": "Periodic cells of alternating semiconductor and contact, each with two interfaces and its own orientation of the contact, which takes the strain. The learned potential PET-MAD chose each cell's endings and arrangement. Our DFT code then relaxed all but the semiconductor's middle in r²SCAN (PAW, 480 eV). A barrier joins r²SCAN's Fermi level to the bulk's HSE06 band edges through the electrostatic potential in that middle, with spin–orbit coupling in the valence edge. It is the named face's, and the interface energy is the mean of that face's and the opposite one's. The interface energy is against the bulk semiconductor and the strained contact, whose strain energy is the learned potential's, at the chemical potentials given, which are in the middle of any range that is left free, and against the pure element for any added atoms. That with no reservoir has each cell at the potentials that favour it least, of those that the two crystals allow. A relaxation has settled once its forces are under 0.12 eV/Å and the next step promises under 0.03 eV, or once they are under 0.35 eV/Å and two steps have gained under 0.03 eV.", "check_against_measurements": {"summary": "This method failed its comparison with measurements on such contacts. Against 8 published barriers of cleanly laid or reacted contacts on bare 6H-SiC, it was 0.39 eV off (root mean square), and 0.18 eV too high on average. Seven more, on oxygen-covered 3C-SiC, were 0.71 eV too low. Over all 15, the difference between two contacts was 0.51 eV off, which is worse than the 0.41 eV of predicting none, and had the right sign in only 12 of 23 pairs that differ by 0.2 eV or more. Most compounds, and interface energies, are unchecked. The calculated gaps are 0.11 to 0.14 eV under the measured ones in Hara's thesis (Kyoto University). So these values are this method's, and aren't known to be a real contact's.", "properties": {}}, "notes": ["on this polar face the barrier is rough, as the potential's slope in the semiconductor's middle is followed in a straight line to the face", "every interface is clean and at 0 K; the search lets the outer 3 to 4 Å of each crystal mix, which for a reactive metal can take up most or all of the contact, as that may be only 11 Å thick", "the search is short and can miss the lowest arrangement, and the barriers have no image lowering or band bending", "the k-mesh is shifted to leave out the zone's centre, so states at a band's very edge aren't sampled; a negative barrier means that the Fermi level lies in the band, and its size is rough", "VASP supplied the band edges' small steps from the k-mesh to the true extrema, and the spin–orbit shift", "the search could add or remove outer atoms, so the element that meets the contact needn't be the one that usually ends this face"], "caution": "Some of these results are doubtful; see the notes after them.", "electron_barrier_eV": 1.69, "hole_barrier_eV": 1.44, "hse06_band_gap_eV": 3.14, "interface_energy_J_per_m2": -3.69, "interface_energy_with_no_reservoir_J_per_m2": -2.2, "values_are": "means over the cells", "cells_without_a_result": 0, "barrier_standard_error_eV": 0.46, "barrier_standard_error_is": "from these cells' scatter", "chemical_potentials_against_the_elements_eV": {"Si": -0.36, "C": -0.36, "Ir": -1.42, "O": -0.71}, "cells": [{"contact_face": "(100)", "contact_strains_percent": [6.4, -5.0], "area_angstrom2": 57.4, "formula": "C56Ir19O48Si66", "electron_barrier_eV": 1.24, "hole_barrier_eV": 1.9, "interface_energy_J_per_m2": -3.67, "rough_electron_barrier_at_the_opposite_face_eV": 1.32, "k_mesh": [6, 4, 1], "largest_force_eV_per_angstrom": 0.265, "relaxation_settled": true, "thickest_mixed_layer_angstrom": 2.6, "contact_atoms": 67, "contact_atoms_over_3.6_angstrom_from_the_semiconductors": 28, "structure_from_the_learned_potential": {"lattice_angstrom": [[4.614, 2.664, 0.0], [-7.689, 7.991, 0.0], [0.795, -3.208, 34.856]], "species": ["O", "O", "O", "O", "O", "O", "O", "O", "Ir", "Ir", "Ir", "Ir", "O", "Si", "Si", "O", "O", "O", "O", "O", "O", "O", "Si", "Si", "Si", "Si", "Si", "Si", "Si", "C", "C", "C", "C", "C", "C", "C", "Si", "Si", "Si", "Si", "Si", "Si", "Si", "C", "C", "C", "C", "C", "C", "C", "Si", "Si", "Si", "Si", "Si", "Si", "Si", "C", "C", "C", "C", "C", "C", "C", "Si", "Si", "Si", "Si", "Si", "Si", "Si", "C", "C", "C", "C", "C", "C", "C", "Si", "Si", "Si", "Si", "Si", "Si", "Si", "C", "C", "C", "C", "C", "C", "C", "Si", "Si", "Si", "Si", "Si", "Si", "Si", "C", "C", "C", "C", "C", "C", "C", "Si", "Si", "Si", "Si", "Si", "Si", "Si", "C", "C", "C", "C", "C", "C", "C", "Si", "Si", "Si", "Si", "Si", "Si", "Si", "C", "C", "C", "C", "C", "C", "C", "Si", "O", "Si", "Si", "Si", "O", "Si", "O", "Si", "Si", "O", "O", "O", "O", "Ir", "O", "Ir", "Si", "Ir", "O", "O", "O", "O", "O", "O", "O", "O", "Ir", "Ir", "Ir", "Ir", "O", "O", "O", "O", "O", "O", "O", "O", "Ir", "Ir", "Ir", "Ir", "O", "O", "O", "O", "O", "O", "O", "O", "Ir", "Ir", "Ir", "Ir"], "cartesian_positions_angstrom": [[-0.789, 4.846, -15.469], [2.253, 3.501, -15.368], [-3.877, 6.174, -15.251], [-6.975, 7.43, -15.188], [-0.025, 2.126, -14.605], [-4.835, 8.982, -14.546], [-3.138, 3.572, -14.38], [-1.551, 7.2, -14.259], [1.726, 2.434, -13.854], [-1.181, 4.025, -13.805], [-4.346, 7.291, -13.67], [-2.198, 9.038, -13.465], [0.721, 4.009, -13.152], [1.287, 5.492, -12.956], [-1.639, 6.171, -12.896], [-7.53, 7.787, -12.164], [-1.905, 2.813, -12.093], [-2.973, 5.577, -12.005], [1.778, 2.138, -11.979], [-1.666, 7.75, -11.962], [0.036, 5.976, -11.932], [-4.582, 7.929, -11.9], [-7.638, 7.933, -10.55], [1.584, 2.573, -10.444], [-1.573, 2.68, -10.408], [-3.083, 5.396, -10.337], [-4.625, 7.983, -10.322], [-1.577, 7.992, -10.314], [0.004, 5.424, -10.268], [0.013, 3.571, -9.925], [3.104, 3.548, -9.89], [-3.083, 8.882, -9.737], [-6.172, 8.843, -9.73], [-3.057, 3.597, -9.732], [-4.636, 6.198, -9.729], [-1.547, 6.228, -9.687], [3.088, 3.546, -7.942], [0.006, 3.551, -7.92], [-6.163, 8.868, -7.872], [-3.079, 8.893, -7.859], [-3.063, 3.565, -7.838], [-4.621, 6.213, -7.834], [-1.539, 6.225, -7.808], [1.545, 4.433, -7.3], [-0.01, 1.785, -7.287], [3.067, 1.788, -7.269], [-1.518, 4.438, -7.249], [-3.083, 7.11, -7.232], [-6.155, 7.102, -7.228], [0.009, 7.103, -7.221], [-0.005, 1.779, -5.369], [-6.155, 7.106, -5.341], [-4.618, 9.774, -5.362], [0.004, 7.106, -5.33], [-3.08, 7.11, -5.337], [1.542, 4.433, -5.37], [-1.527, 4.436, -5.344], [1.534, 0.895, -4.729], [-4.615, 6.218, -4.714], [-3.082, 8.884, -4.72], [-3.07, 3.545, -4.729], [-1.538, 6.214, -4.721], [3.076, 3.556, -4.732], [0.008, 3.55, -4.729], [1.538, 0.888, -2.832], [-4.614, 6.215, -2.832], [-3.076, 8.879, -2.832], [-3.076, 3.552, -2.832], [-1.538, 6.215, -2.832], [3.076, 3.552, -2.832], [0.0, 3.552, -2.832], [-4.614, 7.991, -2.209], [-3.076, 5.327, -2.209], [-1.538, 7.991, -2.209], [-1.538, 2.664, -2.209], [0.0, 5.327, -2.209], [0.0, 0.0, -2.209], [1.538, 2.664, -2.209], [-4.614, 7.991, -0.315], [-3.076, 5.327, -0.315], [-1.538, 7.991, -0.315], [-1.538, 2.664, -0.315], [0.0, 5.327, -0.315], [0.0, 0.0, -0.315], [1.538, 2.664, -0.315], [1.538, 0.888, 0.315], [-4.614, 6.215, 0.315], [-3.076, 8.879, 0.315], [-3.076, 3.552, 0.315], [-1.538, 6.215, 0.315], [3.076, 3.552, 0.315], [0.0, 3.552, 0.315], [1.538, 0.888, 2.203], [-4.614, 6.215, 2.203], [-3.076, 8.879, 2.203], [-3.076, 3.552, 2.203], [-1.538, 6.215, 2.203], [3.076, 3.552, 2.203], [0.0, 3.552, 2.203], [0.0, 1.776, 2.826], [-6.152, 7.103, 2.826], [-4.614, 9.767, 2.826], [0.0, 7.103, 2.826], [-3.076, 7.103, 2.826], [1.538, 4.44, 2.826], [-1.538, 4.44, 2.826], [-0.007, 1.765, 4.712], [-6.151, 7.094, 4.723], [-4.624, 9.76, 4.727], [0.005, 7.112, 4.719], [-3.067, 7.104, 4.722], [1.533, 4.447, 4.716], [-1.53, 4.448, 4.712], [1.518, 0.876, 5.357], [-4.599, 6.222, 5.347], [-3.083, 8.879, 5.368], [-3.062, 3.567, 5.348], [-1.526, 6.214, 5.36], [3.058, 3.555, 5.361], [0.001, 3.535, 5.341], [0.009, 3.528, 7.209], [-3.055, 3.596, 7.222], [3.038, 3.558, 7.235], [-4.58, 6.235, 7.233], [-6.19, 8.832, 7.235], [-1.498, 6.21, 7.254], [-3.098, 8.857, 7.26], [0.088, 5.276, 7.802], [-1.471, 8.01, 7.824], [1.512, 2.608, 7.87], [-1.533, 2.68, 7.896], [4.528, 2.67, 7.891], [-4.674, 7.995, 7.891], [-3.053, 5.361, 7.932], [0.193, 5.227, 9.656], [-3.082, 7.404, 9.687], [1.646, 2.543, 9.711], [-1.502, 7.949, 9.723], [-1.723, 2.843, 9.744], [-1.141, 6.202, 9.816], [-3.214, 10.54, 9.773], [-6.36, 7.119, 9.891], [-4.719, 7.82, 9.844], [-3.067, 5.61, 9.92], [1.71, 4.237, 10.024], [-3.143, 3.762, 10.104], [0.057, 1.643, 10.305], [-0.647, 3.932, 10.332], [-4.698, 9.632, 11.211], [-1.515, 7.859, 11.379], [-4.536, 6.195, 11.784], [0.107, 1.842, 12.188], [-1.942, 6.05, 12.321], [1.299, 0.768, 12.477], [-1.459, 1.928, 12.453], [-0.159, 5.898, 12.791], [-3.282, 7.231, 12.879], [0.665, 3.111, 13.113], [-3.996, 9.781, 13.224], [-2.446, 4.512, 13.381], [-5.434, 5.978, 13.609], [-2.76, 8.478, 14.26], [0.314, 7.092, 14.271], [1.909, 1.789, 14.217], [-1.229, 3.123, 14.194], [-4.585, 8.373, 15.079], [-1.536, 7.015, 15.115], [0.02, 1.715, 15.015], [1.553, 5.632, 15.019], [-2.279, 9.715, 15.659], [-3.822, 5.64, 15.734], [2.359, 2.999, 15.678], [-0.772, 4.318, 15.687], [4.203, 3.148, 16.484], [-5.04, 7.117, 16.505], [1.117, 4.445, 16.479], [-1.99, 5.76, 16.531], [-3.208, 7.195, 17.342], [-0.108, 5.888, 17.307], [-6.229, 8.62, 17.252], [-1.642, 1.964, 17.251], [-3.896, 9.914, 17.964], [-5.519, 5.843, 17.95], [0.686, 3.272, 17.948], [-2.415, 4.589, 18.014], [-2.722, 8.387, 18.801], [0.284, 7.082, 18.796], [1.901, 1.802, 18.718], [-1.195, 3.112, 18.765]]}, "structure_relaxed_in_r2scan": {"lattice_angstrom": [[4.614, 2.664, 0.0], [-7.689, 7.991, 0.0], [0.803, -3.305, 34.859]], "species": ["O", "O", "O", "O", "O", "O", "O", "O", "Ir", "Ir", "Ir", "Ir", "O", "Si", "Si", "O", "O", "O", "O", "O", "O", "O", "Si", "Si", "Si", "Si", "Si", "Si", "Si", "C", "C", "C", "C", "C", "C", "C", "Si", "Si", "Si", "Si", "Si", "Si", "Si", "C", "C", "C", "C", "C", "C", "C", "Si", "Si", "Si", "Si", "Si", "Si", "Si", "C", "C", "C", "C", "C", "C", "C", "Si", "Si", "Si", "Si", "Si", "Si", "Si", "C", "C", "C", "C", "C", "C", "C", "Si", "Si", "Si", "Si", "Si", "Si", "Si", "C", "C", "C", "C", "C", "C", "C", "Si", "Si", "Si", "Si", "Si", "Si", "Si", "C", "C", "C", "C", "C", "C", "C", "Si", "Si", "Si", "Si", "Si", "Si", "Si", "C", "C", "C", "C", "C", "C", "C", "Si", "Si", "Si", "Si", "Si", "Si", "Si", "C", "C", "C", "C", "C", "C", "C", "Si", "O", "Si", "Si", "Si", "O", "Si", "O", "Si", "Si", "O", "O", "O", "O", "Ir", "O", "Ir", "Si", "Ir", "O", "O", "O", "O", "O", "O", "O", "O", "Ir", "Ir", "Ir", "Ir", "O", "O", "O", "O", "O", "O", "O", "O", "Ir", "Ir", "Ir", "Ir", "O", "O", "O", "O", "O", "O", "O", "O", "Ir", "Ir", "Ir", "Ir"], "cartesian_positions_angstrom": [[-0.821, 4.906, -15.498], [2.223, 3.575, -15.392], [-3.919, 6.229, -15.237], [-7.015, 7.501, -15.221], [-0.038, 2.185, -14.639], [-4.828, 9.08, -14.599], [-3.165, 3.621, -14.383], [-1.575, 7.245, -14.274], [1.705, 2.494, -13.895], [-1.202, 4.081, -13.83], [-4.433, 7.372, -13.737], [-2.229, 9.088, -13.448], [0.7, 4.057, -13.182], [1.267, 5.54, -12.962], [-1.69, 6.2, -12.925], [-7.609, 7.824, -12.175], [-1.92, 2.814, -12.109], [-2.915, 5.546, -11.947], [1.753, 2.121, -12.009], [-1.701, 7.749, -11.962], [0.031, 6.002, -11.921], [-4.598, 7.834, -11.912], [-7.658, 7.947, -10.552], [1.572, 2.578, -10.476], [-1.584, 2.687, -10.43], [-3.074, 5.394, -10.311], [-4.63, 7.982, -10.338], [-1.574, 7.992, -10.317], [-0.001, 5.432, -10.28], [0.0, 3.576, -9.928], [3.088, 3.558, -9.891], [-3.09, 8.884, -9.747], [-6.173, 8.849, -9.748], [-3.059, 3.598, -9.717], [-4.636, 6.204, -9.72], [-1.54, 6.239, -9.663], [3.082, 3.548, -7.953], [0.003, 3.552, -7.932], [-6.165, 8.868, -7.888], [-3.081, 8.891, -7.87], [-3.066, 3.566, -7.84], [-4.625, 6.214, -7.839], [-1.54, 6.228, -7.803], [1.541, 4.434, -7.288], [-0.012, 1.785, -7.285], [3.064, 1.788, -7.267], [-1.52, 4.437, -7.238], [-3.087, 7.111, -7.219], [-6.159, 7.105, -7.222], [0.007, 7.105, -7.207], [-0.006, 1.78, -5.374], [-6.158, 7.108, -5.343], [-4.619, 9.774, -5.367], [0.004, 7.107, -5.331], [-3.081, 7.112, -5.336], [1.539, 4.431, -5.372], [-1.527, 4.436, -5.346], [1.532, 0.896, -4.725], [-4.618, 6.22, -4.708], [-3.083, 8.887, -4.714], [-3.07, 3.547, -4.723], [-1.539, 6.215, -4.714], [3.076, 3.556, -4.73], [0.005, 3.55, -4.724], [1.538, 0.888, -2.832], [-4.614, 6.215, -2.832], [-3.076, 8.879, -2.832], [-3.076, 3.552, -2.832], [-1.538, 6.215, -2.832], [3.076, 3.552, -2.832], [0.0, 3.552, -2.832], [-4.614, 7.991, -2.209], [-3.076, 5.327, -2.209], [-1.538, 7.991, -2.209], [-1.538, 2.664, -2.209], [0.0, 5.327, -2.209], [0.0, 0.0, -2.209], [1.538, 2.664, -2.209], [-4.614, 7.991, -0.315], [-3.076, 5.327, -0.315], [-1.538, 7.991, -0.315], [-1.538, 2.664, -0.315], [0.0, 5.327, -0.315], [0.0, 0.0, -0.315], [1.538, 2.664, -0.315], [1.538, 0.888, 0.315], [-4.614, 6.215, 0.315], [-3.076, 8.879, 0.315], [-3.076, 3.552, 0.315], [-1.538, 6.215, 0.315], [3.076, 3.552, 0.315], [0.0, 3.552, 0.315], [1.538, 0.888, 2.203], [-4.614, 6.215, 2.203], [-3.076, 8.879, 2.203], [-3.076, 3.552, 2.203], [-1.538, 6.215, 2.203], [3.076, 3.552, 2.203], [0.0, 3.552, 2.203], [0.0, 1.776, 2.826], [-6.152, 7.103, 2.826], [-4.614, 9.767, 2.826], [0.0, 7.103, 2.826], [-3.076, 7.103, 2.826], [1.538, 4.44, 2.826], [-1.538, 4.44, 2.826], [-0.007, 1.764, 4.714], [-6.152, 7.093, 4.724], [-4.621, 9.755, 4.73], [0.004, 7.113, 4.725], [-3.068, 7.103, 4.725], [1.532, 4.446, 4.719], [-1.53, 4.447, 4.717], [1.519, 0.874, 5.352], [-4.599, 6.224, 5.345], [-3.079, 8.878, 5.369], [-3.063, 3.567, 5.346], [-1.527, 6.214, 5.362], [3.057, 3.55, 5.355], [0.001, 3.534, 5.34], [0.01, 3.524, 7.215], [-3.054, 3.594, 7.229], [3.04, 3.552, 7.238], [-4.584, 6.234, 7.24], [-6.182, 8.833, 7.239], [-1.499, 6.21, 7.272], [-3.099, 8.857, 7.27], [0.09, 5.273, 7.792], [-1.47, 8.011, 7.827], [1.512, 2.608, 7.873], [-1.533, 2.674, 7.892], [4.534, 2.673, 7.892], [-4.673, 7.99, 7.895], [-3.056, 5.356, 7.938], [0.195, 5.237, 9.642], [-3.076, 7.382, 9.664], [1.644, 2.543, 9.716], [-1.501, 7.95, 9.728], [-1.727, 2.843, 9.737], [-1.084, 6.25, 9.825], [-3.199, 10.567, 9.774], [-6.347, 7.136, 9.884], [-4.701, 7.829, 9.878], [-3.098, 5.608, 9.952], [1.707, 4.241, 10.024], [-3.144, 3.75, 10.097], [0.084, 1.658, 10.287], [-0.656, 3.941, 10.301], [-4.665, 9.673, 11.2], [-1.604, 7.863, 11.387], [-4.605, 6.166, 11.761], [0.076, 1.777, 12.22], [-2.004, 6.012, 12.255], [1.289, 0.73, 12.487], [-1.499, 1.888, 12.428], [-0.217, 5.919, 12.816], [-3.329, 7.129, 12.949], [0.622, 3.075, 13.108], [-4.022, 9.756, 13.217], [-2.478, 4.477, 13.374], [-5.46, 5.953, 13.615], [-2.789, 8.457, 14.264], [0.298, 7.072, 14.282], [1.884, 1.761, 14.218], [-1.262, 3.092, 14.185], [-4.601, 8.372, 15.092], [-1.541, 7.006, 15.128], [-0.002, 1.7, 15.013], [1.526, 5.628, 15.03], [-2.299, 9.708, 15.645], [-3.848, 5.623, 15.71], [2.342, 2.993, 15.652], [-0.792, 4.301, 15.664], [4.18, 3.133, 16.466], [-5.064, 7.088, 16.491], [1.094, 4.41, 16.464], [-2.009, 5.73, 16.519], [-3.228, 7.162, 17.327], [-0.134, 5.838, 17.299], [-6.256, 8.574, 17.25], [-1.676, 1.916, 17.243], [-3.922, 9.88, 17.93], [-5.531, 5.784, 17.939], [0.662, 3.225, 17.931], [-2.462, 4.534, 17.981], [-2.737, 8.352, 18.787], [0.258, 7.051, 18.757], [1.888, 1.78, 18.705], [-1.225, 3.087, 18.749]]}}, {"contact_face": "(111)", "contact_strains_percent": [6.0, -4.9], "area_angstrom2": 57.4, "formula": "C63Ir17O45Si71", "electron_barrier_eV": 2.15, "hole_barrier_eV": 0.99, "interface_energy_J_per_m2": -3.7, "rough_electron_barrier_at_the_opposite_face_eV": 1.03, "k_mesh": [6, 4, 1], "largest_force_eV_per_angstrom": 0.147, "relaxation_settled": true, "thickest_mixed_layer_angstrom": 0.8, "contact_atoms": 62, "contact_atoms_over_3.6_angstrom_from_the_semiconductors": 23, "structure_from_the_learned_potential": {"lattice_angstrom": [[4.614, 2.664, 0.0], [-7.689, 7.991, 0.0], [1.367, -4.554, 36.134]], "species": ["O", "O", "Ir", "O", "O", "O", "Ir", "O", "O", "O", "Ir", "Ir", "Si", "Si", "O", "O", "O", "O", "O", "O", "Si", "Si", "Si", "Si", "Si", "Si", "Si", "C", "C", "C", "C", "C", "C", "C", "Si", "Si", "Si", "Si", "Si", "Si", "Si", "C", "C", "C", "C", "C", "C", "C", "Si", "Si", "Si", "Si", "Si", "Si", "Si", "C", "C", "C", "C", "C", "C", "C", "Si", "Si", "Si", "Si", "Si", "Si", "Si", "C", "C", "C", "C", "C", "C", "C", "Si", "Si", "Si", "Si", "Si", "Si", "Si", "C", "C", "C", "C", "C", "C", "C", "Si", "Si", "Si", "Si", "Si", "Si", "Si", "C", "C", "C", "C", "C", "C", "C", "Si", "Si", "Si", "Si", "Si", "Si", "Si", "C", "C", "C", "C", "C", "C", "C", "Si", "Si", "Si", "Si", "Si", "Si", "Si", "C", "C", "C", "C", "C", "C", "C", "Si", "Si", "Si", "Si", "Si", "Si", "Si", "C", "C", "C", "C", "C", "C", "C", "Si", "Si", "Si", "O", "Si", "O", "O", "Si", "O", "O", "Ir", "O", "Si", "O", "O", "O", "O", "O", "O", "O", "Ir", "Ir", "O", "O", "Ir", "Ir", "O", "O", "O", "O", "Ir", "Ir", "O", "O", "O", "O", "Ir", "Ir", "O", "O", "O", "O", "Ir", "Ir", "O", "O", "O", "O", "Ir", "Ir"], "cartesian_positions_angstrom": [[-5.77, 8.098, -14.939], [0.157, 5.432, -14.77], [-1.951, 9.043, -14.624], [-2.359, 4.506, -14.508], [-3.732, 9.791, -14.558], [-4.695, 5.519, -14.493], [-0.508, 3.636, -14.466], [1.338, 2.937, -14.371], [-1.003, 1.687, -14.207], [-2.813, 7.215, -14.19], [0.683, 6.661, -13.416], [1.962, 1.975, -12.765], [3.408, 3.656, -12.73], [-3.132, 7.144, -12.622], [-0.06, 5.35, -12.088], [0.133, 0.311, -11.99], [-3.208, 5.574, -12.025], [-1.832, 7.92, -11.973], [-4.469, 7.925, -11.991], [-1.518, 2.446, -11.983], [1.576, 2.628, -10.538], [-0.006, 5.327, -10.458], [0.027, 0.042, -10.333], [-1.525, 2.642, -10.356], [-3.092, 5.34, -10.332], [-1.574, 7.997, -10.323], [-4.611, 8.003, -10.305], [0.027, 3.549, -9.845], [-3.081, 3.56, -9.82], [-3.083, 8.908, -9.73], [-1.543, 6.213, -9.764], [-6.129, 8.878, -9.739], [3.076, 3.54, -9.748], [-4.634, 6.214, -9.749], [0.016, 3.549, -7.919], [3.07, 3.545, -7.867], [-3.078, 3.553, -7.89], [1.546, 0.899, -7.848], [-1.536, 6.209, -7.864], [-3.078, 8.895, -7.833], [-4.622, 6.217, -7.841], [-0.001, 1.782, -7.265], [-3.075, 7.105, -7.251], [-1.531, 4.43, -7.279], [1.534, 4.445, -7.271], [0.001, 7.101, -7.256], [-4.613, 9.772, -7.227], [-6.151, 7.11, -7.233], [-0.001, 1.782, -5.358], [-6.151, 7.107, -5.338], [-4.615, 9.772, -5.337], [0.003, 7.101, -5.35], [-3.074, 7.104, -5.346], [1.535, 4.442, -5.361], [-1.534, 4.435, -5.365], [1.535, 0.891, -4.72], [-4.612, 6.214, -4.723], [-3.076, 8.879, -4.719], [-3.073, 3.552, -4.729], [-1.537, 6.212, -4.729], [3.075, 3.558, -4.726], [0.001, 3.554, -4.728], [1.538, 0.888, -2.832], [-4.614, 6.215, -2.832], [-3.076, 8.879, -2.832], [-3.076, 3.552, -2.832], [-1.538, 6.215, -2.832], [3.076, 3.552, -2.832], [0.0, 3.552, -2.832], [-4.614, 7.991, -2.209], [-3.076, 5.327, -2.209], [-1.538, 7.991, -2.209], [-1.538, 2.664, -2.209], [0.0, 5.327, -2.209], [0.0, 0.0, -2.209], [1.538, 2.664, -2.209], [-4.614, 7.991, -0.315], [-3.076, 5.327, -0.315], [-1.538, 7.991, -0.315], [-1.538, 2.664, -0.315], [0.0, 5.327, -0.315], [0.0, 0.0, -0.315], [1.538, 2.664, -0.315], [1.538, 0.888, 0.315], [-4.614, 6.215, 0.315], [-3.076, 8.879, 0.315], [-3.076, 3.552, 0.315], [-1.538, 6.215, 0.315], [3.076, 3.552, 0.315], [0.0, 3.552, 0.315], [1.538, 0.888, 2.203], [-4.614, 6.215, 2.203], [-3.076, 8.879, 2.203], [-3.076, 3.552, 2.203], [-1.538, 6.215, 2.203], [3.076, 3.552, 2.203], [0.0, 3.552, 2.203], [0.0, 1.776, 2.826], [-6.152, 7.103, 2.826], [-4.614, 9.767, 2.826], [0.0, 7.103, 2.826], [-3.076, 7.103, 2.826], [1.538, 4.44, 2.826], [-1.538, 4.44, 2.826], [-0.001, 1.779, 4.723], [-6.145, 7.101, 4.719], [-4.612, 9.769, 4.72], [0.001, 7.1, 4.726], [-3.073, 7.098, 4.723], [1.534, 4.44, 4.726], [-1.544, 4.439, 4.727], [1.538, 0.886, 5.348], [-4.61, 6.211, 5.36], [-3.071, 8.879, 5.34], [-3.08, 3.547, 5.364], [-1.535, 6.213, 5.357], [3.076, 3.554, 5.356], [-0.007, 3.554, 5.355], [-3.064, 8.872, 7.218], [1.534, 0.884, 7.231], [3.068, 3.559, 7.245], [-0.018, 3.565, 7.247], [-4.6, 6.2, 7.254], [-1.529, 6.206, 7.254], [-3.087, 3.548, 7.268], [1.521, 2.666, 7.836], [-4.599, 7.995, 7.832], [-3.083, 10.64, 7.856], [-1.544, 7.986, 7.871], [-3.053, 5.324, 7.878], [-1.547, 2.668, 7.886], [-0.005, 5.32, 7.909], [-4.564, 7.994, 9.699], [1.484, 2.667, 9.705], [-3.081, 10.625, 9.743], [-1.544, 7.951, 9.771], [-3.008, 5.313, 9.796], [-1.565, 2.705, 9.794], [-0.009, 5.33, 9.857], [-4.582, 6.198, 10.263], [-6.14, 8.876, 10.263], [3.053, 3.54, 10.314], [-3.107, 3.581, 10.445], [-3.072, 8.877, 10.474], [-0.01, 3.495, 10.477], [-1.522, 6.242, 10.51], [-4.598, 6.177, 12.05], [-5.963, 8.767, 12.056], [2.795, 3.6, 12.086], [-4.718, 7.774, 12.408], [-2.894, 8.949, 12.51], [1.386, 4.362, 12.494], [-1.376, 4.58, 12.524], [-0.12, 3.581, 12.501], [-1.382, 8.117, 12.55], [-7.236, 7.92, 12.574], [-3.377, 3.723, 12.619], [2.326, 2.146, 12.688], [-1.066, 6.232, 12.598], [-0.791, 2.022, 12.793], [-3.396, 5.79, 13.053], [-3.156, 8.693, 14.076], [-0.166, 3.674, 14.352], [-1.296, 6.346, 14.384], [-5.141, 7.192, 14.83], [1.603, 5.741, 14.673], [-1.194, 2.042, 14.863], [-3.236, 6.783, 14.898], [0.493, 1.145, 14.94], [2.478, 3.054, 15.182], [-6.35, 7.819, 16.016], [-0.073, 5.163, 15.703], [-1.415, 2.028, 16.782], [-2.901, 7.359, 16.77], [-3.366, 10.068, 17.141], [-1.755, 4.725, 16.874], [2.46, 2.907, 17.08], [-3.582, 5.556, 16.973], [0.652, 3.806, 17.039], [-5.458, 6.372, 17.176], [-6.028, 9.11, 17.389], [0.234, 6.463, 17.158], [-2.524, 8.58, 18.253], [-0.971, 3.296, 18.142], [2.395, 2.753, 19.066], [-3.732, 5.38, 19.047], [-4.155, 8.105, 19.358], [-2.587, 2.805, 19.233], [-6.015, 8.967, 19.385], [0.18, 6.292, 19.243], [-0.178, 1.842, 19.33], [-1.712, 7.078, 19.314], [-6.747, 7.171, 19.677], [-0.512, 4.516, 19.546], [-3.288, 6.59, 20.458], [2.818, 4.02, 20.426]]}, "structure_relaxed_in_r2scan": {"lattice_angstrom": [[4.614, 2.664, 0.0], [-7.689, 7.991, 0.0], [1.228, -4.802, 36.034]], "species": ["O", "O", "Ir", "O", "O", "O", "Ir", "O", "O", "O", "Ir", "Ir", "Si", "Si", "O", "O", "O", "O", "O", "O", "Si", "Si", "Si", "Si", "Si", "Si", "Si", "C", "C", "C", "C", "C", "C", "C", "Si", "Si", "Si", "Si", "Si", "Si", "Si", "C", "C", "C", "C", "C", "C", "C", "Si", "Si", "Si", "Si", "Si", "Si", "Si", "C", "C", "C", "C", "C", "C", "C", "Si", "Si", "Si", "Si", "Si", "Si", "Si", "C", "C", "C", "C", "C", "C", "C", "Si", "Si", "Si", "Si", "Si", "Si", "Si", "C", "C", "C", "C", "C", "C", "C", "Si", "Si", "Si", "Si", "Si", "Si", "Si", "C", "C", "C", "C", "C", "C", "C", "Si", "Si", "Si", "Si", "Si", "Si", "Si", "C", "C", "C", "C", "C", "C", "C", "Si", "Si", "Si", "Si", "Si", "Si", "Si", "C", "C", "C", "C", "C", "C", "C", "Si", "Si", "Si", "Si", "Si", "Si", "Si", "C", "C", "C", "C", "C", "C", "C", "Si", "Si", "Si", "O", "Si", "O", "O", "Si", "O", "O", "Ir", "O", "Si", "O", "O", "O", "O", "O", "O", "O", "Ir", "Ir", "O", "O", "Ir", "Ir", "O", "O", "O", "O", "Ir", "Ir", "O", "O", "O", "O", "Ir", "Ir", "O", "O", "O", "O", "Ir", "Ir", "O", "O", "O", "O", "Ir", "Ir"], "cartesian_positions_angstrom": [[-5.763, 8.112, -14.859], [0.122, 5.443, -14.776], [-1.93, 9.05, -14.583], [-2.381, 4.482, -14.545], [-3.695, 9.789, -14.562], [-4.684, 5.503, -14.489], [-0.522, 3.643, -14.458], [1.326, 2.947, -14.358], [-0.992, 1.699, -14.2], [-2.793, 7.205, -14.207], [0.69, 6.662, -13.406], [1.97, 1.954, -12.787], [3.401, 3.644, -12.738], [-3.134, 7.147, -12.648], [-0.063, 5.346, -12.093], [0.122, 0.299, -11.989], [-3.198, 5.581, -12.041], [-1.85, 7.921, -11.97], [-4.475, 7.935, -12.016], [-1.536, 2.426, -11.976], [1.574, 2.624, -10.552], [-0.012, 5.321, -10.461], [0.023, 0.04, -10.336], [-1.527, 2.64, -10.354], [-3.09, 5.338, -10.346], [-1.58, 7.995, -10.325], [-4.612, 7.998, -10.322], [0.025, 3.546, -9.842], [-3.081, 3.558, -9.823], [-3.089, 8.909, -9.732], [-1.544, 6.211, -9.766], [-6.126, 8.872, -9.744], [3.072, 3.539, -9.741], [-4.636, 6.211, -9.761], [0.019, 3.546, -7.923], [3.069, 3.542, -7.872], [-3.076, 3.552, -7.896], [1.548, 0.896, -7.856], [-1.535, 6.206, -7.872], [-3.082, 8.894, -7.84], [-4.624, 6.213, -7.852], [0.001, 1.779, -7.265], [-3.076, 7.102, -7.252], [-1.529, 4.427, -7.274], [1.536, 4.444, -7.266], [0.002, 7.099, -7.255], [-4.616, 9.771, -7.22], [-6.151, 7.107, -7.234], [0.001, 1.779, -5.362], [-6.151, 7.104, -5.341], [-4.614, 9.769, -5.336], [0.002, 7.098, -5.352], [-3.075, 7.101, -5.348], [1.536, 4.442, -5.362], [-1.535, 4.432, -5.365], [1.535, 0.889, -4.721], [-4.612, 6.212, -4.725], [-3.074, 8.876, -4.72], [-3.073, 3.55, -4.729], [-1.536, 6.209, -4.731], [3.076, 3.558, -4.727], [0.002, 3.551, -4.73], [1.538, 0.888, -2.832], [-4.614, 6.215, -2.832], [-3.076, 8.879, -2.832], [-3.076, 3.552, -2.832], [-1.538, 6.215, -2.832], [3.076, 3.552, -2.832], [0.0, 3.552, -2.832], [-4.614, 7.991, -2.209], [-3.076, 5.327, -2.209], [-1.538, 7.991, -2.209], [-1.538, 2.664, -2.209], [0.0, 5.327, -2.209], [0.0, 0.0, -2.209], [1.538, 2.664, -2.209], [-4.614, 7.991, -0.315], [-3.076, 5.327, -0.315], [-1.538, 7.991, -0.315], [-1.538, 2.664, -0.315], [0.0, 5.327, -0.315], [0.0, 0.0, -0.315], [1.538, 2.664, -0.315], [1.538, 0.888, 0.315], [-4.614, 6.215, 0.315], [-3.076, 8.879, 0.315], [-3.076, 3.552, 0.315], [-1.538, 6.215, 0.315], [3.076, 3.552, 0.315], [0.0, 3.552, 0.315], [1.538, 0.888, 2.203], [-4.614, 6.215, 2.203], [-3.076, 8.879, 2.203], [-3.076, 3.552, 2.203], [-1.538, 6.215, 2.203], [3.076, 3.552, 2.203], [0.0, 3.552, 2.203], [0.0, 1.776, 2.826], [-6.152, 7.103, 2.826], [-4.614, 9.767, 2.826], [0.0, 7.103, 2.826], [-3.076, 7.103, 2.826], [1.538, 4.44, 2.826], [-1.538, 4.44, 2.826], [-0.0, 1.775, 4.725], [-6.144, 7.096, 4.72], [-4.611, 9.764, 4.722], [-0.002, 7.096, 4.727], [-3.076, 7.094, 4.726], [1.535, 4.438, 4.727], [-1.542, 4.437, 4.728], [1.54, 0.881, 5.343], [-4.613, 6.205, 5.358], [-3.069, 8.875, 5.335], [-3.081, 3.546, 5.357], [-1.538, 6.211, 5.356], [3.076, 3.55, 5.35], [-0.005, 3.551, 5.35], [-3.061, 8.87, 7.219], [1.537, 0.876, 7.23], [3.072, 3.549, 7.244], [-0.018, 3.556, 7.244], [-4.6, 6.194, 7.256], [-1.534, 6.203, 7.258], [-3.087, 3.543, 7.262], [1.521, 2.658, 7.828], [-4.592, 7.988, 7.828], [-3.077, 10.637, 7.859], [-1.543, 7.983, 7.871], [-3.057, 5.316, 7.878], [-1.55, 2.662, 7.873], [-0.007, 5.313, 7.904], [-4.544, 7.995, 9.701], [1.49, 2.653, 9.696], [-3.062, 10.615, 9.758], [-1.551, 7.962, 9.782], [-3.026, 5.306, 9.798], [-1.574, 2.692, 9.78], [-0.025, 5.319, 9.854], [-4.592, 6.204, 10.283], [-6.112, 8.871, 10.272], [3.053, 3.535, 10.293], [-3.122, 3.567, 10.446], [-3.059, 8.883, 10.492], [-0.017, 3.468, 10.461], [-1.54, 6.236, 10.506], [-4.582, 6.182, 12.066], [-5.848, 8.756, 12.047], [2.769, 3.597, 12.044], [-4.527, 7.822, 12.453], [-2.877, 8.962, 12.606], [1.355, 4.304, 12.514], [-1.373, 4.535, 12.51], [-0.145, 3.519, 12.474], [-1.369, 8.102, 12.587], [-7.068, 7.897, 12.61], [-3.399, 3.682, 12.617], [2.446, 2.131, 12.67], [-1.072, 6.182, 12.579], [-0.794, 1.954, 12.777], [-3.357, 5.741, 13.011], [-3.009, 8.856, 14.252], [-0.266, 3.554, 14.359], [-1.309, 6.245, 14.42], [-5.06, 7.196, 14.768], [1.52, 5.579, 14.696], [-1.304, 1.913, 14.832], [-3.241, 6.716, 14.883], [0.36, 1.006, 14.951], [2.423, 2.878, 15.105], [-6.551, 7.515, 15.839], [-0.158, 4.997, 15.71], [-1.582, 1.826, 16.732], [-3.071, 7.143, 16.757], [-3.504, 9.836, 17.062], [-1.843, 4.54, 16.878], [2.341, 2.668, 16.98], [-3.703, 5.358, 16.946], [0.535, 3.557, 16.986], [-5.66, 6.123, 17.028], [-6.001, 8.792, 17.245], [0.142, 6.256, 17.151], [-2.666, 8.343, 18.185], [-1.09, 3.069, 18.089], [2.262, 2.487, 18.944], [-3.904, 5.148, 18.989], [-4.282, 7.854, 19.311], [-2.701, 2.587, 19.192], [-6.139, 8.705, 19.267], [0.056, 6.059, 19.206], [-0.312, 1.57, 19.211], [-1.847, 6.826, 19.241], [-6.864, 6.919, 19.605], [-0.594, 4.271, 19.499], [-3.418, 6.336, 20.38], [2.686, 3.757, 20.314]]}}], "notes_on_the_results": {"notes": ["in 1 of its 2 cells the two crystals have mixed, so the interface isn't abrupt: the barrier there is that of the mixed layer found, and not of the contact's own crystal and face, and the interface energy includes the heat of that reaction, as far as this thin cell and short search let it go", "the search could add or remove atoms at the chemical potentials given, as if from a reservoir, and the interface energy includes what that gained; had the two crystals been their only source, with pure elements left over, the same cells would give −2.20 J/m², or less if those elements reacted in turn"]}, "run_times": ["structure search with the learned potential PET-MAD, 3 runs (157 to 196 atoms): 864 to 1,780 s each on 16 vCPUs (AMD EPYC).", "r²SCAN relaxation in our DFT code, 2 runs (189 to 196 atoms): 528 to 780 s each on 16 vCPUs (AMD EPYC).", "r²SCAN single point in our DFT code (189 atoms): 749 s on 16 vCPUs (AMD EPYC).", "r²SCAN single point in our DFT code (196 atoms): 502 s on 16 vCPUs (Intel Xeon)."]}